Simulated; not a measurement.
{"formula": "CuS2O6F2", "space_group": "P-1", "property": "band gap", "method": {"name": "HSE06, without phonons or spin–orbit coupling", "program": "dft", "known_error": "In our tests on nine magnetic oxides of copper, HSE06's gap was always wider than the measured one, by 1.4 eV on average."}, "notes": ["Whether the gap is direct is judged in the zone of the magnetic cell, which is twice as large as the crystal's primitive cell and folds its bands.", "Excitations within a partly filled d shell can absorb light far below this gap.", "The remaining notes are on the crystal's structure and ground state.", "r²SCAN+rVV10 can choose the wrong magnetic order, or give one to a crystal that really has none."], "values": {"band_gap_eV": 4.16, "gap_type": "indirect, but nearly direct", "least_direct_gap_eV": 4.18, "sizes_of_the_largest_moments_within_atomic_spheres_μB": {"Cu": 0.82}}, "structure": {"cell": {"a": 4.749, "b": 4.929, "c": 6.752, "alpha": 92.41, "beta": 91.25, "gamma": 117.43}, "sites": [["Cu", "1a", 0, 0, 0], ["S", "2i", 0.34, 0.6754, 0.7682], ["O", "2i", 0.0607, 0.706, 0.8243], ["O", "2i", 0.3242, 0.3846, 0.8038], ["O", "2i", 0.3619, 0.0547, 0.1734], ["F", "2i", 0.3276, 0.6863, 0.5382]], "relaxed_in": "r²SCAN+rVV10", "starting_structure": "a calculated one from the Alexandria database"}, "ground_state": {"method": "r²SCAN+rVV10", "program": "dft", "energy_above_hull_meV_per_atom": 0, "band_gap_eV": 1.28, "magnetic_order": "antiferromagnetic"}, "notes_on_the_results": {"notes": ["The remaining notes are on the crystal's structure and ground state.", "The crystal's relaxation began in space group P-3 with 11 atoms in the primitive cell, and didn't keep that symmetry."]}, "run_times": {"this_property": ["HSE06 single point with band energies (22 atoms, 30 k-points, bands at 7 k-points, spin-polarised): 54 s on 16 vCPUs (AMD EPYC)."]}}